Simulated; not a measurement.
{"material": "amorphous W₇₀Si₃₀", "family": "amorphous metals", "design": {"base": "W", "second": "Si", "second_percent": 30, "third": null, "third_percent": 0, "fourth": null, "fourth_percent": 0}, "nominal_atomic_percent": {"Si": 30.0, "W": 70.0}, "method": "One cell of this glass, which learned potentials quenched from the melt and DFT then relaxed. One cell's values scatter about the glass's. So fast a quench leaves more disorder than a real glass has, and the composition may really crystallise or unmix. VASP then calculated the cells in r²SCAN at one k-point, without spin. A cell counts as relaxed if no force is over 0.15 eV/Å. For the moduli, our DFT code relaxed the atoms of this cell further, to a tolerance of 0.01 eV/Å, in r²SCAN at one k-point, at VASP's volume and with spin treated as in VASP. Atoms moved by up to 0.29 Å, so the moduli are of a slightly different structure from the other values'. Our DFT code then relaxed the atoms again under each of six strains, at ±1%. A cell gives no moduli if an atom then moves by over 0.15 Å. One k-point is coarse for a metal, so a finer mesh could move the moduli either way. The moduli are Voigt's averages, an upper bound. Neighbours are counted within the mean of their solid-angle shells, and their means are over the atoms. The mean bond length averages each kind of bond's median. The formation energy is from the elements' crystals and molecules, whose runs had their own cutoff and k-meshes, with no correction.", "check_against_measurements": {"summary": "Against measurements on amorphous metals, this method's mean error, and its root-mean-square error in a change, were: density 3% high and 9% (31 cases); Young's modulus 9% low and 17% (58 cases, and 2 with no value). Over amorphous materials of all sorts, they were 1% high and 2% for 50 bond lengths, and 1% high and 13% for 53 coordination numbers. No formation energy or thermal conductivity was compared. Magnetisations were compared almost only for alloys rich in Fe, Co and Ni. The spins start parallel, so a dilute alloy can keep a moment here and really be no ferromagnet, as Co₄₅Y₅₅ did, with 0.12 T. Moduli for which DFT relaxed the atoms under strain, as here, weren't compared with measurements. In those that were, a learned potential proposed how the atoms shift, which relaxes them less fully, and so gives stiffer values. So this record's method is probably further below measured moduli, on average, than that comparison shows.", "properties": {"density": {"bar": "missed, with an error in a change of 9%, against a bar of 5.5% and 80% for predicting no change", "least_change_taken_as_resolved": "10%"}, "Young's modulus": {"bar": "unchecked", "least_change_taken_as_resolved": "22%"}}}, "atoms_in_the_cell": {"Si": 30, "W": 70}, "density_g_per_cm3": 15.012, "youngs_modulus_gpa": 212.088, "mean_coordination": 12.36, "mean_bond_length_angstrom": 2.805, "formation_energy_ev_per_atom": 0.144, "bulk_modulus_gpa": 253.354, "shear_modulus_gpa": 77.946, "failures": [], "structure_from_the_learned_potential": {"cubic_cell_side_angstrom": 11.492, "positions_angstrom": {"Si": [[10.582, 5.815, 7.245], [7.74, 6.44, 7.328], [2.114, 8.932, 2.579], [0.087, 2.067, 10.666], [6.48, 3.731, 4.991], [1.644, 0.276, 4.206], [3.914, 3.467, 7.439], [2.041, 9.381, 5.012], [7.266, 9.811, 7.974], [8.91, 7.565, 10.288], [3.911, 1.21, 5.795], [4.811, 8.076, 3.644], [8.438, 3.166, 1.923], [0.134, 5.879, 4.538], [1.576, 7.333, 6.336], [6.841, 6.399, 10.06], [0.138, 7.671, 9.332], [1.682, 2.856, 8.604], [6.45, 10.255, 4.05], [2.226, 6.015, 11.317], [7.409, 7.248, 3.352], [2.012, 10.438, 9.62], [5.344, 2.619, 9.789], [5.476, 0.559, 1.994], [4.212, 9.178, 11.32], [9.657, 10.608, 1.214], [11.354, 2.056, 3.897], [9.654, 10.811, 8.139], [6.14, 7.238, 0.756], [9.868, 9.44, 5.718]], "W": [[3.503, 1.789, 3.327], [1.172, 6.425, 2.182], [1.109, 3.89, 0.534], [10.308, 9.601, 10.405], [0.065, 8.319, 4.233], [7.277, 8.583, 5.777], [5.497, 10.801, 6.455], [7.114, 2.146, 0.106], [8.848, 2.174, 4.315], [3.994, 3.969, 4.932], [2.981, 6.319, 4.372], [5.929, 4.851, 8.374], [9.237, 6.776, 5.28], [7.81, 3.09, 9.231], [2.548, 10.816, 6.876], [8.79, 9.302, 3.441], [3.659, 6.014, 7.314], [10.143, 1.555, 1.362], [9.458, 0.968, 10.069], [3.749, 1.115, 8.386], [4.29, 6.933, 10.098], [3.948, 10.623, 3.947], [3.139, 11.028, 1.29], [5.459, 4.806, 0.093], [8.287, 4.875, 3.733], [10.609, 3.79, 5.541], [2.54, 8.209, 8.516], [6.149, 2.193, 6.988], [8.454, 8.364, 1.005], [6.044, 3.1, 2.535], [10.873, 6.42, 0.072], [11.132, 0.386, 5.959], [2.423, 1.395, 10.663], [0.423, 0.643, 8.578], [5.987, 6.258, 5.431], [9.837, 3.743, 11.132], [8.167, 11.4, 5.586], [7.92, 0.374, 2.617], [3.751, 7.197, 1.501], [5.916, 9.586, 1.701], [4.116, 8.462, 6.032], [10.689, 3.306, 8.276], [9.069, 5.39, 9.26], [10.664, 11.213, 3.45], [5.977, 1.251, 4.48], [6.77, 0.509, 8.953], [0.628, 5.162, 9.34], [9.104, 1.609, 7.255], [4.531, 9.943, 8.747], [8.04, 5.451, 0.867], [1.695, 8.532, 11.39], [3.335, 4.164, 9.939], [1.451, 4.746, 6.644], [5.714, 7.762, 7.928], [9.867, 6.738, 2.633], [8.259, 4.193, 6.669], [3.342, 4.476, 1.915], [9.259, 8.286, 7.959], [1.656, 2.126, 6.126], [4.985, 0.087, 10.935], [11.203, 8.818, 1.67], [6.65, 8.996, 10.279], [4.176, 2.352, 0.707], [0.27, 9.442, 7.42], [1.535, 3.913, 3.767], [5.564, 5.623, 2.901], [10.678, 4.179, 2.417], [7.619, 11.105, 0.042], [0.467, 11.139, 0.243], [1.331, 1.677, 1.881]]}}, "structure_relaxed_by_dft": {"cubic_cell_side_angstrom": 11.489, "positions_angstrom": {"Si": [[10.661, 5.875, 7.259], [7.718, 6.39, 7.325], [1.993, 8.935, 2.557], [0.084, 2.117, 10.642], [6.475, 3.699, 4.982], [1.682, 0.227, 4.203], [3.892, 3.44, 7.398], [2.142, 9.324, 4.922], [7.262, 9.839, 7.928], [8.876, 7.515, 10.324], [3.902, 1.239, 5.783], [4.941, 8.015, 3.735], [8.431, 3.176, 1.909], [0.156, 5.947, 4.582], [1.519, 7.351, 6.323], [6.815, 6.315, 10.107], [11.476, 7.661, 9.271], [1.676, 2.883, 8.594], [6.487, 10.264, 4.054], [2.375, 5.974, 11.42], [7.429, 7.204, 3.327], [2.0, 10.478, 9.561], [5.349, 2.579, 9.758], [5.477, 0.537, 1.927], [4.243, 9.149, 11.285], [9.688, 10.689, 1.154], [11.4, 2.06, 3.954], [9.612, 10.8, 8.16], [6.117, 7.25, 0.753], [9.813, 9.396, 5.771]], "W": [[3.532, 1.75, 3.29], [1.166, 6.434, 2.219], [1.02, 3.943, 0.6], [10.189, 9.595, 10.396], [0.053, 8.398, 4.29], [7.248, 8.56, 5.764], [5.455, 10.837, 6.474], [7.081, 2.147, 0.097], [8.89, 2.126, 4.286], [3.971, 3.979, 4.904], [3.039, 6.328, 4.391], [5.86, 4.811, 8.438], [9.26, 6.781, 5.289], [7.829, 3.067, 9.215], [2.529, 10.778, 6.8], [8.811, 9.305, 3.45], [3.615, 6.051, 7.365], [10.202, 1.634, 1.332], [9.473, 0.932, 10.089], [3.695, 1.074, 8.362], [4.272, 6.948, 10.074], [4.0, 10.521, 3.838], [3.094, 10.979, 1.251], [5.368, 4.824, 0.181], [8.298, 4.857, 3.748], [10.547, 3.837, 5.535], [2.422, 8.238, 8.543], [6.158, 2.18, 7.006], [8.417, 8.4, 1.027], [6.063, 3.059, 2.568], [10.918, 6.415, 0.097], [11.156, 0.277, 5.922], [2.416, 1.418, 10.627], [0.354, 0.647, 8.559], [5.953, 6.227, 5.476], [9.767, 3.742, 11.108], [8.192, 11.376, 5.577], [7.94, 0.406, 2.574], [3.763, 7.345, 1.594], [5.931, 9.568, 1.703], [4.118, 8.423, 6.076], [10.723, 3.396, 8.278], [9.076, 5.385, 9.238], [10.682, 11.242, 3.377], [5.978, 1.219, 4.481], [6.729, 0.485, 8.948], [0.775, 5.287, 9.392], [9.16, 1.619, 7.255], [4.512, 9.893, 8.74], [8.087, 5.531, 0.899], [1.618, 8.478, 11.309], [3.384, 4.141, 9.898], [1.487, 4.765, 6.644], [5.764, 7.753, 7.951], [9.895, 6.755, 2.635], [8.225, 4.159, 6.65], [3.326, 4.462, 1.94], [9.181, 8.249, 7.975], [1.635, 2.091, 6.151], [4.952, 0.055, 10.908], [11.159, 8.839, 1.645], [6.716, 9.016, 10.24], [4.16, 2.349, 0.676], [0.245, 9.457, 7.441], [1.531, 3.947, 3.811], [5.583, 5.586, 2.923], [10.682, 4.165, 2.502], [7.619, 11.108, 11.487], [0.564, 11.148, 0.155], [1.365, 1.704, 1.863]]}}, "run_times": ["tight r²SCAN relaxation in our DFT code, 6 runs (100 atoms): 20 to 40 s each on 16 vCPUs (AMD EPYC, Intel Xeon).", "r²SCAN relaxations in our DFT code at a strain of each sign, 21 runs (100 atoms): 39 to 146 s each on 16 vCPUs (AMD EPYC, Intel Xeon)."]}